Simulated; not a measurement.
{"material": "Na(110) on C-ended W₂C(110) (ζ-Fe₂N structure)", "family": "metal films on conducting carbides and nitrides", "design": {"metal": "Na(110)", "substrate": "W2C(110):C"}, "interface": "Na(110) on C-ended W₂C(110) (ζ-Fe₂N structure)", "metal_structure": "bcc", "model": "A clean film on a clean face, at 0 K. It is strained to a common cell with at least six of its atoms to a layer, and never to a smaller one or a multiple of that, even where the two lattices match, so it usually meets the face at many different sites. The work of adhesion is the work to part them, or twice the metal's surface energy if that is less. The contact angle follows from it by the Young–Dupré equation.", "method": "r²SCAN+rVV10 with PAW at 450 eV, in the DFT code. The learned potential PET-MAD searched for the face's reconstruction and the film's placing, and DFT relaxed the lowest that it found, with the ceramic's lower half held and the film's outer layers rigid. There is no dipole correction. Each material's crystal and surface energy, and an insulator's band edges, were calculated once beforehand, and aren't among this design's timed runs.", "check_against_measurements": {"summary": "The work of adhesion was compared with published wetting, mostly read at second hand (Samsonov 1980, Xiao 1996, Nicholas 1998, Frage 2002, and others). Nearly all is of liquid drops, whose works were divided by 0.78, the median ratio of the liquids' measured tensions to the calculated surface energies. Only six pairs on these crystals were scored, too few for a verdict. Changes between Ag, Cu, Co and Ni on TiN were 0.89 J/m² off, against 1.68 for predicting none. The one change of substrate was 2.7 J/m² off, against a single doubtful angle for Co on ZrN, so the least change is supported only for a change of metal. On TiN and TiC, Ag, Cu, Co and Sn came out 0.5 to 1.2 J/m² too high. Pairs that reacted in the laboratory or were disputed were left out, though some are allowed here, such as Co on TiC. The angle was not scored, and the height is unchecked. Those six are all on the rock salt structure. Two that were found later, Cu on Mo₂C and Ag on Ti₂SnC, were missed by 0.1 and 0.2 J/m². The second was calculated to wet fully, so its value is just twice silver's surface energy. The other structures are unchecked, as are films of Sb, Bi and compounds.", "properties": {"work of adhesion": {"bar": "missed, with an error in a change of 1.30 J/m² where at most 0.45 was allowed, on 4 independent changes where 8 were needed", "least_change_taken_as_resolved": "1.5 J/m²"}}}, "known_limit": "The work to part is the strained film's, while the metal's surface energy is the unstrained one. The contact angle, the cap on the work of adhesion and any interface energy therefore mix the two, and may be biased where the strain changes the film's area by over 5%, as it does in this cell. The size of that bias wasn't calculated.", "warnings": ["This face's ending names its highest atoms, or an ionic crystal's highest cation, which needn't make up its whole outer plane."], "caution": "Some of these results are doubtful; see the notes after them.", "work_of_adhesion_J_per_m2": 0.53, "work_to_part_J_per_m2": 1.51, "work_to_part_before_sides_relax_J_per_m2": 1.71, "work_to_part_by_PET_MAD_J_per_m2": 1.27, "given_back_as_sides_relax_J_per_m2": {"film": 0.15, "ceramic": 0.05}, "contact_angle_degrees": 0, "metal_surface_energy_J_per_m2": 0.26, "ceramic_surface_energy_mean_of_both_faces_J_per_m2": 3.34, "first_layer_above_highest_ceramic_atom_angstrom": 1.75, "first_layer_to_nearest_ceramic_atom": {"Na–W": {"least_angstrom": 3.15, "mean_angstrom": 3.24, "film_atoms": 6, "film_atoms_near_the_least": 6, "near_means_within_angstrom": 0.35}, "Na–C": {"least_angstrom": 2.44, "mean_angstrom": 2.48, "film_atoms": 6, "film_atoms_near_the_least": 6, "near_means_within_angstrom": 0.35}}, "in_the_top_angstrom_of_a_cell_of_the_bare_face": "4 C and 2 W", "area_angstrom2": 79.8, "film_principal_strains": [0.0533, 0.0078], "angle_as_laid_between_film_shortest_in_plane_bond_and_face_shortest_repeat_degrees": 20.3, "k_mesh": [3, 3, 1], "crystals": ["W₂C is indexed in Pbcn, with a = 4.710 Å, b = 6.064 Å, c = 5.195 Å, as DFT relaxed it. It started from the Materials Project's entry mp-2034, which PET-MAD relaxed first."], "structure_relaxed_by_PET_MAD": {"cell_angstrom": [[7.679, 0.0, 0.0], [0.0, 10.39, 0.0], [0.0, 0.0, 32.096]], "elements": ["W", "W", "W", "W", "C", "C", "C", "C", "C", "C", "C", "C", "W", "W", "W", "W", "W", "W", "W", "W", "W", "W", "W", "W", "W", "W", "W", "W", "C", "C", "C", "C", "C", "C", "C", "C", "W", "W", "W", "W", "W", "W", "W", "W", "W", "W", "W", "W", "W", "W", "W", "W", "C", "C", "C", "C", "C", "C", "C", "C", "W", "W", "W", "W", "W", "W", "W", "W", "W", "W", "W", "W", "Na", "Na", "Na", "Na", "Na", "Na", "Na", "Na", "Na", "Na", "Na", "Na", "Na", "Na", "Na", "Na", "Na", "Na", "Na", "Na", "Na", "Na", "Na", "Na"], "positions_angstrom": [[2.96, 3.142, 15.449], [2.982, 8.336, 15.522], [6.794, 4.65, 15.444], [6.817, 9.851, 15.512], [1.078, 3.986, 15.781], [1.071, 9.107, 15.777], [4.919, 3.805, 15.786], [4.913, 9.072, 15.786], [3.647, 1.289, 14.888], [3.652, 6.493, 14.897], [7.495, 1.302, 14.899], [7.489, 6.502, 14.887], [1.736, 0.45, 14.667], [1.731, 5.656, 14.626], [5.571, 2.131, 14.635], [5.578, 7.34, 14.669], [4.374, 4.822, 13.868], [4.386, 10.015, 13.874], [0.531, 2.972, 13.868], [0.544, 8.166, 13.871], [3.214, 2.195, 12.9], [3.212, 7.395, 12.91], [7.051, 0.398, 12.909], [7.052, 5.597, 12.898], [2.019, 4.796, 12.031], [2.018, 9.991, 12.04], [5.858, 2.996, 12.032], [5.858, 8.192, 12.039], [3.955, 3.922, 11.971], [3.953, 9.115, 11.98], [0.117, 3.871, 11.971], [0.114, 9.069, 11.979], [6.624, 1.296, 11.04], [6.626, 6.497, 11.034], [2.787, 1.297, 11.034], [2.786, 6.499, 11.04], [4.701, 0.434, 11.036], [4.701, 5.637, 11.04], [0.861, 2.156, 11.034], [0.862, 7.359, 11.03], [7.377, 4.774, 10.085], [7.377, 9.969, 10.085], [3.537, 3.019, 10.085], [3.537, 8.214, 10.085], [6.082, 2.163, 9.182], [6.082, 7.358, 9.182], [2.242, 0.434, 9.183], [2.242, 5.629, 9.183], [4.942, 4.869, 8.243], [4.942, 10.064, 8.243], [1.103, 2.923, 8.242], [1.103, 8.118, 8.242], [6.859, 3.91, 8.284], [6.859, 9.105, 8.284], [3.019, 3.883, 8.284], [3.019, 9.078, 8.284], [3.2, 1.137, 5.502], [3.2, 6.332, 5.502], [7.039, 1.46, 5.5], [7.039, 6.655, 5.5], [0.01, 0.428, 7.279], [0.01, 5.623, 7.279], [3.85, 2.17, 7.279], [3.85, 7.365, 7.279], [2.428, 4.724, 6.526], [2.428, 9.919, 6.526], [6.268, 3.07, 6.526], [6.268, 8.265, 6.526], [1.415, 2.124, 5.757], [1.415, 7.319, 5.757], [5.256, 0.473, 5.756], [5.256, 5.668, 5.756], [4.044, 5.559, 17.265], [8.237, 6.811, 17.284], [9.054, 9.647, 18.147], [7.898, 12.622, 17.278], [5.35, 8.488, 18.111], [12.01, 11.309, 17.293], [5.352, 3.976, 20.384], [9.189, 3.941, 20.379], [7.464, 7.334, 20.853], [6.593, 10.928, 20.679], [11.16, 7.319, 20.744], [10.524, 10.993, 20.866], [6.327, 5.729, 23.62], [10.166, 5.729, 23.62], [8.886, 9.193, 23.62], [7.606, 12.656, 23.62], [5.047, 9.193, 23.62], [11.446, 12.656, 23.62], [5.047, 3.998, 26.596], [8.886, 3.998, 26.596], [7.606, 7.461, 26.596], [6.326, 10.924, 26.596], [11.446, 7.461, 26.596], [10.166, 10.924, 26.596]]}, "structure_relaxed_by_DFT": {"cell_angstrom": [[7.679, 0.0, 0.0], [0.0, 10.39, 0.0], [0.0, 0.0, 32.096]], "elements": ["W", "W", "W", "W", "C", "C", "C", "C", "C", "C", "C", "C", "W", "W", "W", "W", "W", "W", "W", "W", "W", "W", "W", "W", "W", "W", "W", "W", "C", "C", "C", "C", "C", "C", "C", "C", "W", "W", "W", "W", "W", "W", "W", "W", "W", "W", "W", "W", "W", "W", "W", "W", "C", "C", "C", "C", "C", "C", "C", "C", "W", "W", "W", "W", "W", "W", "W", "W", "W", "W", "W", "W", "Na", "Na", "Na", "Na", "Na", "Na", "Na", "Na", "Na", "Na", "Na", "Na", "Na", "Na", "Na", "Na", "Na", "Na", "Na", "Na", "Na", "Na", "Na", "Na"], "positions_angstrom": [[2.98, 3.143, 15.462], [3.012, 8.337, 15.516], [6.819, 4.644, 15.461], [6.851, 9.839, 15.515], [1.102, 3.985, 15.811], [1.106, 9.117, 15.814], [4.94, 3.803, 15.809], [4.945, 9.058, 15.813], [3.663, 1.296, 14.874], [3.657, 6.499, 14.89], [7.497, 1.289, 14.893], [7.503, 6.49, 14.87], [1.739, 0.434, 14.636], [1.736, 5.627, 14.6], [5.575, 2.158, 14.606], [5.579, 7.352, 14.634], [4.394, 4.818, 13.836], [4.408, 10.006, 13.841], [0.555, 2.97, 13.837], [0.569, 8.172, 13.84], [3.257, 2.171, 12.891], [3.263, 7.368, 12.898], [7.103, 0.422, 12.898], [7.095, 5.617, 12.889], [2.03, 4.784, 12.001], [2.034, 9.982, 12.009], [5.87, 3.005, 12.002], [5.874, 8.199, 12.008], [3.958, 3.917, 11.962], [3.962, 9.114, 11.965], [0.119, 3.873, 11.961], [0.123, 9.067, 11.965], [6.635, 1.292, 11.03], [6.635, 6.492, 11.025], [2.796, 1.3, 11.026], [2.796, 6.499, 11.03], [4.708, 0.436, 11.028], [4.706, 5.634, 11.032], [0.867, 2.157, 11.032], [0.869, 7.355, 11.028], [7.377, 4.774, 10.085], [7.377, 9.969, 10.085], [3.537, 3.019, 10.085], [3.537, 8.214, 10.085], [6.082, 2.163, 9.182], [6.082, 7.358, 9.182], [2.242, 0.434, 9.183], [2.242, 5.629, 9.183], [4.942, 4.869, 8.243], [4.942, 10.064, 8.243], [1.103, 2.923, 8.242], [1.103, 8.118, 8.242], [6.859, 3.91, 8.284], [6.859, 9.105, 8.284], [3.019, 3.883, 8.284], [3.019, 9.078, 8.284], [3.2, 1.137, 5.502], [3.2, 6.332, 5.502], [7.039, 1.46, 5.5], [7.039, 6.655, 5.5], [0.01, 0.428, 7.279], [0.01, 5.623, 7.279], [3.85, 2.17, 7.279], [3.85, 7.365, 7.279], [2.428, 4.724, 6.526], [2.428, 9.919, 6.526], [6.268, 3.07, 6.526], [6.268, 8.265, 6.526], [1.415, 2.124, 5.757], [1.415, 7.319, 5.757], [5.256, 0.473, 5.756], [5.256, 5.668, 5.756], [4.025, 5.554, 17.274], [8.266, 6.88, 17.255], [9.104, 9.682, 18.166], [7.873, 12.621, 17.283], [5.365, 8.431, 18.133], [12.048, 11.239, 17.268], [5.346, 3.984, 20.373], [9.179, 3.971, 20.342], [7.469, 7.318, 20.822], [6.649, 10.885, 20.618], [11.132, 7.392, 20.706], [10.584, 11.024, 20.836], [6.344, 5.742, 23.547], [10.183, 5.742, 23.547], [8.903, 9.205, 23.547], [7.623, 12.668, 23.547], [5.064, 9.205, 23.547], [11.463, 12.668, 23.547], [5.064, 4.01, 26.524], [8.903, 4.01, 26.524], [7.623, 7.473, 26.524], [6.344, 10.937, 26.524], [11.463, 7.473, 26.524], [10.183, 10.937, 26.524]]}, "work_of_adhesion_is_capped": "The calculated work to part is larger than the metal's own work of cohesion, so the work of adhesion is the latter. The work to part is the interface's, and a margin of under about 0.1 J/m² doesn't settle which would break first.", "notes_on_the_results": {"warnings": ["The first layer's atoms have moved sideways against one another by 1.4 Å in rms, so that layer has turned or rearranged under the rest of the film, and the results are for that structure. In PET-MAD this placing takes 1.27 J/m² to part, against a median of 1.26 for all 16."]}, "run_times": ["search of a film's placings with PET-MAD (96 atoms): 54 s on 16 vCPUs (AMD EPYC).", "r²SCAN+rVV10 relaxation of a slab, 5 runs (24 to 96 atoms): 27 to 256 s each on 16 vCPUs (AMD EPYC, Intel Xeon)."]}